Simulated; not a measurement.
{"material": "amorphous SiO₂/largely crystalline HfO₂ with an oxide layer of 75% Ge and 25% Sc", "family": "dipole layers between amorphous silica and largely crystalline hafnia", "design": {"dopant": "Ge", "codopant": "Sc", "share": 25}, "added_cations_1e14_per_cm2": {"Ge": 5.44, "Sc": 1.81}, "method": "Learned potentials made this structure. NEP89 quenched the two films, and PET-MAD relaxed them, and then, with every mass set to 25 u, melted the middle of the stack at 5000 K, held it at 3200 K for 4.5 ps, cooled it to 1400 K in 9 ps and then to 100 K, and relaxed it. r²SCAN at 500 eV (PAW, Γ point, dipole correction) then relaxed it for up to 12 steps, towards 0.12 eV/Å. Atoms tagged 0 stayed where the potentials put them, and those tagged 2 moved as one body. The undoped stacks' and crystalline oxides' values were calculated beforehand in the DFT code, with the same PAW files. A threshold shift is the vacuum step of a blank, which is the same stack with a layer of HfO₂, less this stack's.", "check_against_measurements": "This method missed its check: for six elements, differences between mean shifts were 0.32 V off, where 0.25 was allowed and predicting no change gives 0.44. That supports a large change's direction, and not its size. The other quantities are unchecked. No measured shift was compared for Ge. Measured with Sc alone, in other stacks: −0.05 V for a whole film of its oxide, with fixed charge taken out (Adachi et al., ECS Transactions 11(4), 157, 2007).", "limits": "There is no silicon channel, gate metal or fixed charge, and the layer was put at the interface by hand. The potentials have no explicit long-range electrostatics. PET-MAD's energies favour large dipoles more than r²SCAN's do, so it probably exaggerates differences between layers. The slab's free faces can set its gap. The melt's height is fixed by an assumed volume for each oxide, which the added thickness mostly repeats.", "note": "This is one small glass. Its step scatters from glass to glass by 0.6 to 1.2 V, depending on the layer, so only the mean of many is a prediction. A state's shares are as the DFT code divides it among the atoms, and another division would give other shares.", "zero_of_the_shifts": "The blank only adds HfO₂ to HfO₂, which should shift nothing, yet its vacuum step lies 0.26 ± 0.05 V from that of the stack with no layer, for an unknown cause. So the zero of these shifts is unsure by about that much, and those from the blank were mostly more negative than the measured ones. This layer's mean shift is negative from the blank and positive from the stack with no layer, so the calculation doesn't show which way it moves a threshold.", "threshold_shift_of_all_cells_V": {"mean": -0.176, "standard_error": 0.079, "cells": 125, "mean_from_the_stack_with_no_layer": 0.093}, "r2SCAN": {"vacuum_step_hafnia_less_silica_eV": 0.207, "slab_gap_eV": 2.861, "highest_filled_state_shares": {"Si": 0.0, "O": 0.94, "Hf": 0.06, "Ge": 0.0, "Sc": 0.0}, "lowest_empty_state_shares": {"Si": 0.12, "O": 0.6, "Hf": 0.02, "Ge": 0.26, "Sc": 0.0}, "threshold_shift_V": -1.612, "largest_force_left_eV_per_angstrom": 0.119, "dopants": {"Ge": {"effective_coordination_number": 4.03, "oxygen_bond_angstrom": 1.769, "share_of_its_oxygens_on_Si": 0.36, "share_of_its_oxygens_on_Hf": 0.55}, "Sc": {"effective_coordination_number": 3.86, "oxygen_bond_angstrom": 1.996, "share_of_its_oxygens_on_Si": 0.5, "share_of_its_oxygens_on_Hf": 0.75}}, "Si_O_Si_bridges": 38, "oxygens_on_one_Si": 20, "O_O_bonds": 0}, "structure_from_the_learned_potentials": {"cell_angstrom": [10.5, 10.5, 29.0], "elements": "Si O Si O O Si Si O Si O O O O Si O Si O O O O Si O Si O O Si Si Si O O O O Si O O Si O O O Si O O O Si O Si O O O O O O O Si Si O O O O O O O Si Si Si O Si O O Si O O O Hf O O O Hf Hf O Hf O O O O O O O O O O Hf O O O Hf O O O Hf O O O O O Hf O O O Hf O Hf O Hf Hf O Hf O O O O O Hf Hf O Hf Hf O O O Hf O Hf Hf O O Hf O O O Hf O Hf Hf Ge O Ge Ge Ge O Sc Ge Ge O O O O O O O Sc O O O O O O", "tags": "00001100011011111111101000011110101011010100110101001100111000000000110012211121221212212221111111212211222122122122121112221111221221122122211111111111111111111111111", "positions_angstrom": [[4.75, 7.036, 8.78], [2.42, 5.132, 6.035], [0.911, 1.338, 6.3], [9.968, 1.146, 5.53], [7.627, 10.45, 12.028], [7.529, 5.849, 9.433], [4.015, 5.354, 6.412], [6.361, 6.863, 8.99], [9.177, 10.267, 5.964], [8.8, 6.742, 10.008], [4.417, 1.209, 12.105], [8.077, 5.046, 8.133], [2.63, 2.637, 13.081], [3.8, 0.458, 10.824], [6.959, 5.024, 10.683], [0.115, 3.597, 16.238], [1.812, 5.168, 13.182], [0.115, 8.848, 9.967], [4.471, 0.994, 9.471], [2.443, 8.258, 9.53], [1.184, 4.579, 9.517], [4.184, 5.686, 8.021], [3.344, 8.112, 10.876], [8.884, 2.545, 8.245], [4.571, 6.675, 5.624], [6.017, 2.934, 6.387], [1.333, 4.062, 6.628], [4.309, 2.532, 13.068], [2.605, 7.877, 12.257], [1.93, 9.562, 17.881], [4.268, 9.42, 11.008], [9.097, 10.41, 7.604], [9.558, 3.719, 11.509], [2.568, 8.235, 5.643], [2.176, 0.51, 10.537], [8.727, 3.839, 7.272], [10.25, 7.409, 12.47], [7.098, 1.125, 9.802], [7.56, 3.459, 6.183], [5.27, 8.684, 15.533], [10.188, 4.301, 6.635], [0.467, 10.461, 12.589], [1.618, 2.688, 5.794], [0.97, 7.788, 8.996], [0.962, 6.184, 9.252], [8.115, 1.075, 11.022], [4.386, 8.223, 7.72], [8.435, 2.539, 11.581], [6.209, 0.022, 7.639], [9.657, 0.762, 10.138], [0.701, 8.116, 7.461], [10.209, 9.089, 5.443], [10.193, 4.053, 10.015], [1.795, 3.829, 12.328], [6.171, 10.5, 6.009], [0.667, 1.459, 7.899], [4.524, 2.255, 17.21], [4.443, 9.608, 16.612], [4.341, 6.908, 10.405], [5.818, 1.536, 5.548], [7.659, 10.104, 5.433], [1.819, 3.884, 8.15], [4.148, 8.184, 6.098], [5.887, 1.155, 8.749], [1.2, 8.951, 6.157], [4.926, 4.071, 5.995], [9.696, 1.158, 8.489], [5.078, 9.391, 5.508], [8.693, 9.066, 14.015], [4.935, 3.163, 15.911], [1.77, 10.483, 6.169], [5.759, 2.565, 7.958], [6.524, 9.472, 18.365], [4.318, 2.542, 23.142], [0.318, 9.546, 21.554], [7.318, 7.579, 12.174], [1.59, 4.364, 19.941], [3.196, 7.905, 17.475], [6.984, 7.792, 22.04], [9.767, 1.066, 19.001], [4.32, 6.04, 23.141], [3.175, 0.792, 23.564], [1.576, 0.897, 19.938], [5.617, 7.79, 23.512], [9.591, 4.122, 19.38], [0.32, 6.044, 21.554], [5.568, 9.544, 21.556], [4.78, 3.851, 12.319], [0.365, 4.292, 23.509], [8.094, 2.542, 21.751], [8.096, 6.042, 21.749], [7.971, 0.507, 18.377], [1.152, 7.811, 19.984], [6.676, 0.696, 20.033], [4.994, 2.276, 14.505], [7.726, 7.802, 18.032], [1.07, 3.059, 17.465], [4.231, 8.321, 19.276], [8.424, 4.292, 23.562], [0.425, 5.912, 19.469], [5.565, 2.543, 21.555], [3.176, 7.793, 23.563], [9.098, 3.386, 16.699], [9.155, 9.132, 18.775], [0.315, 2.541, 21.551], [9.569, 2.541, 23.138], [3.173, 4.293, 23.567], [4.33, 6.29, 17.75], [5.615, 4.291, 23.511], [9.572, 9.541, 23.142], [4.358, 4.156, 19.456], [9.569, 6.041, 23.139], [0.368, 0.793, 23.511], [1.346, 7.01, 13.512], [1.733, 4.292, 22.038], [2.846, 9.543, 21.752], [0.523, 2.647, 19.362], [5.568, 6.042, 21.554], [5.768, 9.294, 14.067], [9.435, 6.274, 18.059], [6.832, 5.895, 17.772], [8.426, 0.794, 23.566], [4.32, 9.542, 23.141], [6.983, 0.792, 22.04], [6.909, 7.436, 19.873], [0.532, 9.708, 19.369], [1.157, 1.116, 14.262], [4.287, 0.669, 19.217], [2.843, 2.543, 21.753], [2.847, 6.041, 21.752], [5.358, 2.494, 19.343], [5.616, 0.794, 23.513], [1.732, 0.791, 22.037], [5.415, 5.869, 19.428], [6.511, 7.88, 16.224], [8.095, 9.542, 21.758], [1.734, 7.792, 22.038], [1.199, 7.596, 15.357], [8.426, 7.789, 23.566], [0.367, 7.793, 23.51], [6.982, 4.292, 22.038], [6.816, 4.338, 19.889], [5.477, 5.821, 15.929], [7.982, 4.194, 18.079], [8.848, 6.715, 11.759], [9.062, 5.035, 12.302], [5.273, 9.743, 19.63], [9.208, 9.566, 15.59], [0.145, 6.747, 16.576], [1.491, 6.662, 17.772], [3.244, 0.633, 17.181], [7.241, 9.088, 13.133], [0.655, 10.223, 10.935], [0.412, 2.765, 14.906], [4.099, 7.515, 15.471], [2.168, 4.22, 10.767], [7.111, 2.361, 18.258], [0.214, 5.184, 15.77], [6.337, 3.941, 16.285], [0.173, 10.411, 15.441], [5.706, 5.539, 12.184], [2.697, 0.878, 15.333], [6.004, 5.95, 14.014], [0.344, 3.082, 12.267], [9.294, 7.966, 16.372], [4.012, 4.458, 15.608], [8.046, 10.5, 16.444]]}, "structure_after_r2SCAN": {"cell_angstrom": [10.5, 10.5, 29.0], "elements": "Si O Si O O Si Si O Si O O O O Si O Si O O O O Si O Si O O Si Si Si O O O O Si O O Si O O O Si O O O Si O Si O O O O O O O Si Si O O O O O O O Si Si Si O Si O O Si O O O Hf O O O Hf Hf O Hf O O O O O O O O O O Hf O O O Hf O O O Hf O O O O O Hf O O O Hf O Hf O Hf Hf O Hf O O O O O Hf Hf O Hf Hf O O O Hf O Hf Hf O O Hf O O O Hf O Hf Hf Ge O Ge Ge Ge O Sc Ge Ge O O O O O O O Sc O O O O O O", "tags": "00001100011011111111101000011110101011010100110101001100111000000000110012211121221212212221111111212211222122122122121112221111221221122122211111111111111111111111111", "positions_angstrom": [[4.75, 7.036, 8.78], [2.42, 5.132, 6.035], [0.911, 1.338, 6.3], [9.968, 1.146, 5.53], [7.5, 10.408, 11.829], [7.543, 5.847, 9.439], [4.015, 5.354, 6.412], [6.361, 6.863, 8.99], [9.177, 10.267, 5.964], [8.812, 6.716, 10.047], [4.419, 1.105, 12.063], [8.077, 5.046, 8.133], [2.619, 2.58, 12.952], [3.803, 0.363, 10.791], [6.956, 4.951, 10.615], [-0.017, 3.936, 15.91], [1.914, 5.148, 13.109], [0.112, 8.811, 9.99], [4.475, 0.915, 9.444], [2.454, 8.217, 9.506], [1.165, 4.59, 9.492], [4.184, 5.686, 8.021], [3.304, 8.044, 10.887], [8.884, 2.545, 8.245], [4.571, 6.675, 5.624], [6.017, 2.934, 6.387], [1.333, 4.062, 6.628], [4.286, 2.459, 12.958], [2.502, 7.823, 12.225], [1.77, 9.616, 17.682], [4.268, 9.326, 10.98], [9.097, 10.41, 7.604], [9.559, 3.706, 11.47], [2.568, 8.235, 5.643], [2.182, 0.422, 10.504], [8.727, 3.839, 7.272], [10.285, 7.33, 12.624], [7.136, 1.218, 9.728], [7.56, 3.459, 6.183], [5.042, 8.696, 15.222], [10.188, 4.301, 6.635], [0.409, 10.523, 12.563], [1.618, 2.688, 5.794], [0.97, 7.788, 8.996], [0.939, 6.183, 9.206], [8.11, 1.075, 10.966], [4.386, 8.223, 7.72], [8.463, 2.505, 11.58], [6.209, 0.022, 7.639], [9.654, 0.742, 10.114], [0.701, 8.116, 7.461], [10.209, 9.089, 5.443], [10.176, 4.064, 9.972], [1.831, 3.825, 12.249], [6.171, 10.5, 6.009], [0.667, 1.459, 7.899], [4.378, 2.297, 17.053], [4.192, 9.589, 16.298], [4.313, 6.846, 10.396], [5.818, 1.536, 5.548], [7.659, 10.104, 5.433], [1.819, 3.884, 8.15], [4.148, 8.184, 6.098], [5.887, 1.155, 8.749], [1.2, 8.951, 6.157], [4.926, 4.071, 5.995], [9.696, 1.158, 8.489], [5.078, 9.391, 5.508], [8.635, 9.277, 13.815], [4.785, 3.18, 15.746], [1.77, 10.483, 6.169], [5.759, 2.565, 7.958], [6.271, 9.568, 18.158], [4.104, 2.652, 22.875], [0.104, 9.656, 21.287], [7.353, 7.548, 12.141], [1.378, 4.469, 19.687], [2.898, 7.928, 17.105], [6.77, 7.902, 21.772], [9.612, 1.188, 18.607], [4.107, 6.151, 22.874], [2.961, 0.903, 23.297], [1.373, 1.016, 19.648], [5.403, 7.901, 23.245], [9.364, 4.212, 19.102], [0.106, 6.154, 21.286], [5.354, 9.655, 21.288], [4.753, 3.743, 12.155], [0.151, 4.402, 23.242], [7.88, 2.652, 21.483], [7.882, 6.153, 21.482], [7.77, 0.6, 18.172], [0.9, 7.914, 19.715], [6.548, 0.888, 19.778], [4.944, 2.229, 14.403], [7.49, 7.928, 17.777], [0.799, 3.409, 17.214], [4.002, 8.291, 19.029], [8.21, 4.403, 23.294], [0.186, 5.986, 19.241], [5.352, 2.654, 21.288], [2.962, 7.904, 23.296], [8.922, 3.915, 16.244], [8.93, 9.248, 18.538], [0.101, 2.652, 21.284], [9.356, 2.652, 22.871], [2.96, 4.403, 23.299], [4.116, 6.387, 17.408], [5.402, 4.402, 23.244], [9.359, 9.652, 22.875], [4.175, 4.25, 19.155], [9.355, 6.152, 22.872], [0.154, 0.904, 23.244], [1.407, 6.934, 13.664], [1.519, 4.403, 21.771], [2.632, 9.654, 21.484], [0.324, 2.768, 19.08], [5.355, 6.152, 21.287], [5.622, 9.312, 13.795], [9.24, 6.414, 17.782], [6.618, 6.008, 17.517], [8.213, 0.905, 23.299], [4.106, 9.653, 22.873], [6.769, 0.903, 21.773], [6.707, 7.533, 19.602], [0.326, 9.811, 19.122], [1.024, 1.288, 14.165], [4.126, 0.707, 19.025], [2.63, 2.654, 21.486], [2.633, 6.152, 21.485], [5.232, 2.599, 19.104], [5.402, 0.904, 23.246], [1.519, 0.902, 21.77], [5.168, 5.979, 19.156], [6.274, 7.925, 15.947], [7.881, 9.653, 21.491], [1.521, 7.903, 21.77], [1.253, 7.87, 15.428], [8.212, 7.9, 23.298], [0.153, 7.904, 23.243], [6.768, 4.403, 21.77], [6.597, 4.437, 19.609], [5.3, 5.855, 15.706], [7.777, 4.314, 17.783], [8.898, 6.7, 11.809], [9.06, 5.001, 12.28], [4.993, 9.714, 19.399], [9.036, 9.763, 15.423], [-0.036, 6.947, 16.426], [1.303, 6.634, 17.592], [3.115, 0.64, 17.062], [7.159, 9.096, 12.99], [0.65, 10.193, 10.939], [0.346, 3.025, 14.658], [3.884, 7.513, 15.054], [2.186, 4.244, 10.7], [6.993, 2.466, 17.954], [0.207, 5.535, 15.342], [6.158, 4.006, 16.102], [-0.069, 10.725, 15.391], [5.598, 5.47, 12.004], [2.529, 1.03, 15.248], [5.863, 5.952, 13.798], [0.385, 3.064, 12.149], [9.15, 8.134, 16.125], [3.849, 4.441, 15.363], [7.733, 10.523, 16.234]]}, "run_times": ["melt and quench of 2 cells with the learned potential PET-MAD, 64 runs (167 atoms): 2,068 to 11,118 s each on 4 vCPUs (AMD EPYC, Intel Xeon).", "r²SCAN relaxation, 128 runs (167 atoms): 99 to 1,210 s each on 16 vCPUs (AMD EPYC, Intel Xeon).", "HSE06 single point, 4 runs (167 atoms): 429 to 736 s each on 16 vCPUs (AMD EPYC)."]}